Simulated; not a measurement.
{"formula": "Cs4BrClF2", "space_group": "P2/m", "property": "spin–orbit splittings at the band edges", "method": {"name": "r²SCAN with spin–orbit coupling", "program": "dft", "known_error": "In our tests on 11 semiconductors with no atom heavier than tellurium, r²SCAN's split-off energies were typically 5% under the measured ones (in Carrier and Wei, arXiv:cond-mat/0403409), while its gaps are usually too narrow, and its spin splittings have had only one test against measurement (Sakano et al., arXiv:1205.3005)."}, "notes": ["The bands, and so the gap, were made self-consistent with spin–orbit coupling, with no atom moved.", "The crystal has an inversion, which with time reversal keeps every level twofold, so no band's spins are split.", "The remaining notes are on the crystal's structure and ground state.", "The gap of a halide in r²SCAN+rVV10 is typically 25 to 35% too narrow, by our tests."], "caution": "Some of these results are doubtful; see the notes after them.", "values": {"r²SCAN_gap_without_the_coupling_eV": 5.27, "r²SCAN_gap_with_the_coupling_eV": 5.18, "valence_top_at": "Γ", "conduction_bottom_at": "Γ", "valence_spin_splitting_meV": 0, "valence_spin_splitting_coefficient_α_eV_Å": 0, "conduction_spin_splitting_meV": 0, "conduction_spin_splitting_coefficient_α_eV_Å": 0}, "structure": {"cell": {"a": 7.821, "b": 4.511, "c": 8.12, "beta": 108.71}, "sites": [["Cs", "2m", 0.2405, 0, 0.7055], ["Cs", "2n", 0.2715, 0.5, 0.299], ["Br", "1a", 0, 0, 0], ["Cl", "1e", 0.5, 0.5, 0], ["F", "1f", 0, 0.5, 0.5], ["F", "1g", 0.5, 0, 0.5]], "relaxed_in": "r²SCAN+rVV10", "starting_structure": "a calculated one from the Alexandria database"}, "ground_state": {"method": "r²SCAN+rVV10", "program": "dft", "energy_above_hull_meV_per_atom": 54, "magnetic_order": "none"}, "notes_on_the_results": {"notes": ["Without the coupling, the valence edge at Γ has three levels within 314 meV. With it, the second pair of levels there lies 175 meV lower than the first, and the third 438 meV lower. The closest fit to one threefold level has a split-off energy of 257 meV. That doesn't count as a value, since levels so far apart may be unrelated, and fit by chance.", "Without the coupling, the conduction edge isn't a threefold level that lies clear of the other bands, so it gets no split-off energy."]}, "run_times": {"this_property": ["r²SCAN single point, 2 runs (8 atoms): 5 s (32 k-points) and 12 s (128 k-points) on 4 vCPUs (Intel Xeon).", "r²SCAN single point with band energies, 2 runs (8 atoms, 32 k-points): 6 s (bands at 5 k-points) and 22 s (bands at 96 k-points) on 4 vCPUs (Intel Xeon).", "r²SCAN+SOC single point with band energies (8 atoms, 32 k-points, with a search for the band edges over many further k-points): 5 s on 16 vCPUs (Intel Xeon).", "Together these used 4.3 vCPU-minutes."]}}